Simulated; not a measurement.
{"subject": "Diffusion of one Cr adatom on diamond(111), with one H on each top C atom", "series": ["Adatoms on diamond(111), with one H on each top C atom, in which the adatom changes"], "substrate": "The cell has C₉₆H₃₂ and one adatom, in 10.06 × 10.06 Å at 120°, and is 22.3 Å high. The slab was cut from the bulk crystal, with 3 bilayers and an H-capped back. The lowest bilayer and its H are held. Its lattice constants are r²SCAN+rVV10's. The clean slab was relaxed in each semilocal method, also from one random shake, which found nothing lower by over 0.02 eV.", "method": {"r²SCAN+rVV10": "Plane-wave PAW in the DFT code, with a cutoff of 510 eV (the middle of a smooth one), 2 × 2 k-points centred on Γ, Gaussian smearing of 0.01 eV extrapolated to zero, and a dipole correction. Spin is collinear, with a free moment. Each site and saddle is converged to 0.03 eV/Å on DFT's own forces, and each saddle's DFT curvature along its path is negative or nearly zero, unless a doubt says otherwise. Forces had an SCF tolerance of 1e-6 eV an atom, which is looser than the default. Each energy had the default, and the program's search for lower electronic states.", "rev-vdW-DF2": "Converged in the same way in the same cell, with a cutoff of 510 eV. r²SCAN+rVV10's points didn't give its barriers, so it had a search of its own, from those paths.", "PBEsol": "Converged in the same way in the same cell, with a cutoff of 510 eV. r²SCAN+rVV10's points didn't give its barriers, so it had a search of its own, from those paths.", "HSE06+D3(BJ)": "Single points on r²SCAN+rVV10's structures, at 510 eV, with the search for lower electronic states. D3 has its published weights, under which its coefficients can jump along a path, so the barriers are HSE06's without it. Only each route's highest saddle was repeated.", "search": "The learned potential PET-OMat-S v1.0.0, corrected to this case's 306 r²SCAN+rVV10 points, proposed the structures. From 6 unlike places it found 6 sites and traced 13 paths between sites. Exchange with the surface's atoms isn't covered. Every energy here is DFT's, but which sites a saddle joins, and the stability of each point in other directions, rest on that corrected potential. Two uncorrected potentials also relaxed starts on and between the surface's caps. DFT tried 4 proposals of theirs, which gave no site under the lowest until then. Further rounds let routes stop at minima beneath the surface that lie above the lowest site, but DFT converged no lower route, so the sites and routes are the earlier rounds'.", "left_out": "The energies have no zero-point or thermal part, and no spin–orbit coupling. The cell is neutral, and the surface has no defects but those named."}, "known_errors": ["Against 87 measured barriers on flat faces, mostly of metals, r²SCAN+rVV10's median error is 26% (0.08 eV), more often too high than too low, which misses our mark of 20%. Between cases that share an adatom or a substrate and differ by over 0.1 eV, it has the right order in 169 of 186 pairs, with a mean error of 47% of the mean difference. The measurements have errors too, and those of different laboratories sometimes differ severalfold. Only 9 of them aren't on metals (Ge(001), Si(001), TiO2(110), graphene), and there the median error is 31% (0.09 eV), or 26% in PBEsol.", "Against 26 measured adsorption energies of metal atoms, nearly all on metals, r²SCAN+rVV10's median error is 26% (0.53 eV; always guessing the measured median gives 15%), and it binds too strongly in 21. That misses our mark of 10%.", "A harder search from other starts, begun on another potential, was made for 19 random cases of this sort (4 slower ones, on the less symmetric faces above all, had not ended, and may do worse). It changed 1 of 18 barriers by over 0.03 eV (+0.12 eV), and 3 more had a value in only one of the searches. Rearranged structures are only met by chance, and it met one over 0.1 eV below the usual search's lowest in 4 of those cases. In one its lowest site was 0.1 eV (3%) lower.", "Thicker or wider slabs of this sort weren't tried with an adatom."], "meanings": "An adsorption energy is from the clean slab and the free atom, and is negative where the atom binds. A barrier for hopping is the highest saddle on the lowest route that was found from the adatom's lowest site to a copy of it, less that site's energy. A structure counts as rearranged, and not as a site, if an atom of the slab has left its place, or if the adatom lies over 2 Å below where it would touch the slab from above (by covalent radii). Hydrogen isn't counted in that height, and at a site the hydrogens may have turned, and one may have left its atom, by up to 4.2 Å.", "doubts": ["Some of these results are doubtful; see the notes after them."], "energies_eV": {"adsorption energy": {"r²SCAN+rVV10": -0.275, "rev-vdW-DF2": -0.263, "PBEsol": -0.193, "HSE06+D3(BJ)": -0.383}, "adsorption energy in a structure with a surface bond to H opened": {"r²SCAN+rVV10": 0.078, "rev-vdW-DF2": -0.072, "PBEsol": -0.092}}, "not_found": ["r²SCAN+rVV10 has no barrier for hopping in the easiest direction, as it didn't converge on the starting site.", "The barrier for hopping in the easiest direction isn't given in rev-vdW-DF2, as rev-vdW-DF2's lowest route runs below the site from which it starts, by 1.16 eV on the corrected potential (though DFT converged no well as deep), so the atom may be trapped on the way. That route's top lies 0.01 eV above the site.", "The barrier for hopping in the easiest direction isn't given in PBEsol, as PBEsol's lowest route runs below the site from which it starts, by 0.36 eV on the corrected potential (though DFT converged no well as deep), so the atom may be trapped on the way. That route's top lies 0.00 eV above the site."], "agreement_between_methods": ["The adsorption energy spans 0.190 eV among these 4 methods, or 68% of their mean size.", "The adsorption energy in a structure with a surface bond to H opened spans 0.170 eV among these 3 methods, or 211% of their mean size.", "They disagree on the sign of the adsorption energy in a structure with a surface bond to H opened."], "sites_and_saddles_in_r²SCAN+rVV10": {"lowest site": {"nearest_neighbours_A": "1 H at 2.58, 2 H at 2.61, 1 C at 3.56, 2 C at 3.59", "height_over_the_clean_slab's_outermost_atom_A": 2.16, "most_displaced_atom_of_the_slab": "C, by 0.01 Å", "adatom's_Bader_charge_e": 0.07, "adatom's_Hirshfeld_moment_muB": 5.7, "cell's_moment_muB": 6.0, "highest_filled_and_lowest_empty_level_at_the_sampled_k_points_from_the_vacuum_eV": {"r²SCAN+rVV10": [-4.0, -1.59], "HSE06+D3(BJ)": [-4.31, -1.74]}, "atoms_around_the_adatom_A": "Cr 0.00 0.00 0.00; H 1.22 0.71 -2.16; H -0.04 -1.47 -2.16; H -1.29 0.71 -2.16; C 1.22 0.71 -3.27; C -0.04 -1.47 -3.27; C -1.29 0.71 -3.27; H 2.47 -1.47 -2.16; H -0.04 2.88 -2.16; H -2.55 -1.47 -2.16; C 1.22 -0.74 -3.75; C -0.04 1.44 -3.75; C -1.29 -0.74 -3.75"}, "other site 1": {"energy_over_the_lowest_site_eV": 0.003, "nearest_neighbours_A": "2 H at 2.49, 2 H at 3.06, 2 C at 3.50", "height_over_the_clean_slab's_outermost_atom_A": 2.15, "most_displaced_atom_of_the_slab": "C, by 0.01 Å", "adatom's_Bader_charge_e": 0.07, "adatom's_Hirshfeld_moment_muB": 5.7, "cell's_moment_muB": 6.0, "highest_filled_and_lowest_empty_level_at_the_sampled_k_points_from_the_vacuum_eV": {"r²SCAN+rVV10": [-3.99, -1.59]}, "atoms_around_the_adatom_A": "Cr 0.00 0.00 0.00; H -1.25 -0.01 -2.15; H 1.26 0.00 -2.15; H 0.01 2.18 -2.15; H 0.00 -2.18 -2.15; C -1.25 0.00 -3.26; C 1.26 0.00 -3.26; C 0.00 0.72 -3.75; C 0.00 2.17 -3.26; C 0.00 -2.18 -3.26; H -2.51 2.17 -2.15; H -2.51 -2.18 -2.15; H 2.52 2.17 -2.15; H 2.52 -2.18 -2.15"}, "other site 2": {"energy_over_the_lowest_site_eV": 0.004, "nearest_neighbours_A": "1 H at 2.47, 2 H at 2.81, 1 C at 3.51", "height_over_the_clean_slab's_outermost_atom_A": 2.24, "most_displaced_atom_of_the_slab": "C, by 0.01 Å", "adatom's_Bader_charge_e": 0.06, "adatom's_Hirshfeld_moment_muB": 5.72, "cell's_moment_muB": 6.0, "highest_filled_and_lowest_empty_level_at_the_sampled_k_points_from_the_vacuum_eV": {"r²SCAN+rVV10": [-3.98, -1.58]}, "atoms_around_the_adatom_A": "Cr 0.00 0.00 0.00; H 0.00 1.04 -2.24; H 1.26 -1.14 -2.24; H -1.26 -1.14 -2.24; C 0.00 1.04 -3.35; H 2.51 1.04 -2.24; H -2.51 1.03 -2.24; C 1.25 -1.14 -3.35; C -1.26 -1.14 -3.35; C 0.00 -0.42 -3.83; H 0.00 -3.32 -2.24; H 1.26 3.22 -2.24; H -1.26 3.22 -2.24"}, "structure with a surface bond to H opened": {"found": "Apart from the search, by a relaxation that began with the atom inside such a bond. Here one C–H bond has gone from 1.10 to 3.11 Å, with that H 1.66 Å from the adatom. Any other method relaxed this structure.", "nearest_neighbours_A": "1 H at 1.66, 1 C at 2.06", "height_over_the_clean_slab's_outermost_atom_A": 0.9, "most_displaced_atom_of_the_slab": "H, by 2.08 Å, with its neighbours 1 Cr at 1.66 Å", "adatom's_Hirshfeld_moment_muB": 3.98, "atoms_around_the_adatom_A": "Cr 0.00 0.00 0.00; H 0.12 1.32 0.99; C 0.02 0.48 -2.00; H -1.27 -1.73 -0.90; H 1.30 -1.73 -0.90; C 0.02 -0.97 -2.50; H -2.51 0.47 -0.90; H 2.54 0.47 -0.90; C -1.24 -1.71 -2.02; C 1.28 -1.71 -2.02; C -1.23 1.20 -2.49; C 1.27 1.20 -2.49; H -1.24 2.65 -0.90; H 1.27 2.65 -0.90; C -2.50 0.47 -2.01; C 2.54 0.47 -2.01; C -1.24 2.65 -2.00; C 1.28 2.65 -2.00; C -2.50 -0.98 -2.50; C 2.54 -0.98 -2.50; H 0.02 -3.89 -0.90; C 0.02 -0.98 -4.05; C 0.02 3.38 -2.49"}}, "in_the_other_searches": {"rev-vdW-DF2": {"lowest site": {"nearest_neighbours_A": "1 H at 2.64, 1 H at 2.65, 1 H at 2.66, 1 C at 3.63, 1 H at 3.63, 1 C at 3.64, 1 C at 3.65", "size_of_the_adatom's_moment_muB": 5.69}, "saddle of the easiest hop": {"nearest_neighbours_A": "1 H at 2.34, 1 H at 3.06, 1 H at 3.21, 1 H at 3.29, 1 C at 3.45", "size_of_the_adatom's_moment_muB": 5.71}}, "PBEsol": {"lowest site": {"nearest_neighbours_A": "2 H at 2.51, 1 H at 2.52, 3 C at 3.50", "size_of_the_adatom's_moment_muB": 5.64}, "saddle of the easiest hop": {"nearest_neighbours_A": "2 H at 2.44, 1 H at 2.93, 1 H at 3.10, 1 C at 3.45, 1 C at 3.46", "size_of_the_adatom's_moment_muB": 5.65}}}, "clean_surface": {"band_edges_on_a_Γ_centred_3x3_mesh_from_the_vacuum_eV": {"r²SCAN+rVV10": [-3.81, -0.71], "HSE06+D3(BJ)": [-4.24, -0.72]}, "the_same_at_the_k_points_of_the_adatom's_runs,_which_can_miss_the_edges": {"r²SCAN+rVV10": [-3.81, -0.7], "HSE06+D3(BJ)": [-4.24, -0.72]}}, "free_atom": {"moment_muB": {"r²SCAN+rVV10": 6.0, "rev-vdW-DF2": 6.0, "PBEsol": 6.0, "HSE06+D3(BJ)": 6.0}}, "notes_on_the_results": {"doubts": ["The search's lowest site opens no bond of the surface's caps. A separate start, with the atom inside one of the surface's bonds to H, ended with one C–H bond open, 0.35 eV higher in r²SCAN+rVV10. That is only a local minimum, and other such structures, which can be far lower, weren't sought.", "The search in rev-vdW-DF2 and PBEsol ended with a site or path that DFT hadn't converged and that might change a barrier.", "In rev-vdW-DF2 the routes are those of an earlier round of the search. The last round's corrected potential lost one of them, or put its site or top at a point that DFT hadn't converged, within 0.1 eV."]}, "run_times": ["r²SCAN+rVV10 relaxation of a clean slab (128 atoms): 45 s on 16 vCPUs (AMD EPYC).", "search for sites and paths on the learned potential PET-OMat-S v1.0.0 (129 atoms): 142 s on 16 vCPUs (AMD EPYC).", "r²SCAN+rVV10 single points that steer the search in the DFT code, 8 runs (129 atoms): 12 to 20 s each on one H100.", "search for sites and paths on the learned potential PET-OMat-S v1.0.0, corrected to the DFT points so far, 40 runs (129 atoms): 230 to 10,012 s each on 16 vCPUs (AMD EPYC, Intel Xeon).", "r²SCAN+rVV10 points that settle a minimum, and its search for lower states, in the DFT code, 15 runs (129 atoms): 37 to 135 s each on one H100.", "r²SCAN+rVV10 points that settle a saddle, and its search for lower states, in the DFT code, 20 runs (129 atoms): 61 to 195 s each on one H100.", "search for sites between the caps, on the learned potential PET-OMat-S v1.0.0 (129 atoms): 94 s on 16 vCPUs (AMD EPYC).", "search for sites between the caps, on the learned potential PET-MAD-S v1.6.0 (129 atoms): 77 s on 16 vCPUs (AMD EPYC).", "r²SCAN+rVV10 single point of a clean slab, with the search for lower states, in the DFT code (128 atoms): 45 s on 16 vCPUs (AMD EPYC).", "r²SCAN+rVV10 states of a free atom in the DFT code (1 atoms): 31 s on 8 vCPUs (AMD EPYC).", "r²SCAN+rVV10 single point of a clean slab, for its band edges, in the DFT code (128 atoms): 9 s on one H200.", "rev-vdW-DF2 relaxation of a clean slab, 2 runs (128 atoms): 20 to 63 s each on 16 vCPUs (AMD EPYC).", "rev-vdW-DF2 points that settle a minimum, and its search for lower states, in the DFT code, 13 runs (129 atoms): 24 to 143 s each on one H100.", "PBEsol relaxation of a clean slab, 2 runs (128 atoms): 10 to 36 s each on 16 vCPUs (AMD EPYC).", "PBEsol points that settle a minimum, and its search for lower states, in the DFT code, 11 runs (129 atoms): 33 to 136 s each on one H100.", "rev-vdW-DF2 single point of a clean slab, with the search for lower states, in the DFT code (128 atoms): 54 s on 16 vCPUs (AMD EPYC).", "rev-vdW-DF2 states of a free atom in the DFT code (1 atoms): 26 s on 8 vCPUs (AMD EPYC).", "rev-vdW-DF2 single points that steer the search in the DFT code, 7 runs (129 atoms): 11 to 20 s each on one H100.", "rev-vdW-DF2 points that settle a saddle, and its search for lower states, in the DFT code, 13 runs (129 atoms): 47 to 216 s each on one H100.", "search for sites and paths on the learned potential PET-MAD-S v1.6.0, corrected to the DFT points so far (129 atoms): 1,361 s on 16 vCPUs (AMD EPYC).", "PBEsol single point of a clean slab, with the search for lower states, in the DFT code (128 atoms): 37 s on 16 vCPUs (AMD EPYC).", "PBEsol states of a free atom in the DFT code (1 atoms): 13 s on 8 vCPUs (AMD EPYC).", "PBEsol single points that steer the search in the DFT code, 3 runs (129 atoms): 14 to 19 s each on one H100.", "PBEsol points that settle a saddle, and its search for lower states, in the DFT code, 17 runs (129 atoms): 59 to 232 s each on one H100.", "HSE06+D3(BJ) single point of a clean slab, with the search for lower states, in the DFT code (128 atoms): 29 s on one H200.", "HSE06+D3(BJ) states of a free atom in the DFT code (1 atoms): 27 s on 8 vCPUs (AMD EPYC).", "HSE06+D3(BJ) single point of a clean slab, for its band edges, in the DFT code (128 atoms): 12 s on one H200.", "HSE06+D3(BJ) single points, with the search for lower states, in the DFT code (129 atoms): 25 s on one H100."]}